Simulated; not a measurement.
{"formula": "ThRu3B2", "space_group": "P6/mmm", "property": "plasma frequency and Fermi velocity", "method": {"name": "r²SCAN", "program": "The DFT code and BoltzTraP2 26.3.1", "known_error": "In our tests on 28 metals, its plasma frequencies missed the measured ones by 13% in the median and were mostly too high, most of all in the magnets Fe and FeSn, at 1.7 and 2.6 times the measured."}, "notes": ["BoltzTraP2 interpolated the bands from 209 irreducible k-points. The sums over the Fermi surface are at 300 K, without spin–orbit coupling. The plasma frequency is Drude's, unscreened. All electrons are taken to have one mean free path λ, which isn't calculated. Correlations that make electrons heavier are left out."], "structure": {"cell": {"a": 5.515, "c": 3.075}, "sites": [["Th", "1a", 0, 0, 0], ["Ru", "3g", 0.5, 0, 0.5], ["B", "2c", "1/3", "2/3", 0]], "relaxed_in": "r²SCAN", "starting_structure": "a measured one from the Crystallography Open Database"}, "values": {"plasma_frequency_eV": 4.32, "rms_fermi_velocity_1e5_m_per_s": 3.8, "resistivity_times_mean_free_path_1e-16_ohm_m2": 11.8, "lowest_plasma_frequency_eV": 3.67, "highest_plasma_frequency_eV": 5.39, "resistivity_times_mean_free_path_along_best_axis_1e-16_ohm_m2": 8.19, "resistivity_times_mean_free_path_along_worst_axis_1e-16_ohm_m2": 15.2}, "ground_state": {"method": "r²SCAN", "program": "dft", "energy_above_hull_meV_per_atom": 18, "magnetic_order": "none"}, "notes_on_the_results": {"notes": ["The plasma frequency is 3.67 eV in the ab plane and 5.39 along c, with a root mean square of 4.32. On their own k-mesh, these sums have 0.67 states per eV and atom at the Fermi level.", "The resistivity times λ is 15.2 × 10⁻¹⁶ Ω m² in the ab plane and 8.19 along c, with a harmonic mean of 11.8."]}, "run_times": {"this_property": ["r²SCAN single point with band energies, 3 runs (6 atoms, 637 k-points): from 10 s (bands at 96 k-points) to 13 s (bands at 320 k-points) on 4 vCPUs (AMD EPYC), summing to 35 s.", "BoltzTraP2, band interpolation and Boltzmann transport, 2 runs (6 atoms, 6 bands): 10 s (209 irreducible k-points) and 11 s (96 irreducible k-points) on 4 vCPUs (AMD EPYC).", "Together these used 3.7 vCPU-minutes."]}}